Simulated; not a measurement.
{"formula": "VSb2O5", "space_group": "Pnma", "property": "surface energy and band edges", "of": {"face": "(0 1 1)", "termination": "O, with Sb at 0.37 Å, O at 0.76 Å and VO at 1.57 Å beneath it as cut"}, "method": {"name": "r²SCAN+U (U = 1 eV on V) on a slab, with HSE06 for the band edges that are marked so", "program": "dft", "known_error": "Magnets with a gap are untested, and on ten faces of other crystals ionisation energies were on average 0.8 eV too low in r²SCAN and 0.4 eV off in HSE06, and up to 1.7 and 1.1 too low. No slab in those tests had a U."}, "notes": ["The slab was started in the crystal's magnetic order, and no other was tried at the face.", "The moments are sizes, for each element's outermost atoms, however deep those lie. Each is within a sphere whose radius is about 0.4 of its atom's shortest bond, so a change in that bond at the face changes the value by that alone.", "The cut breaks 3.9 Sb–O (2.57 Å) bonds per nm², for the two new faces together.", "In the slab's middle, the orbitals that have a U started from the crystal's own filling. Near its faces they went on from a thinner slab's, which had started from that too. The free atoms were slightly shaken. The outer ions' other fillings weren't searched, and one may lie lower.", "The slab is bare and stoichiometric. A learned potential (PET-OMat) chose its cut and starting positions, from which r²SCAN+U relaxed it, with its middle held. A reconstruction may have been missed.", "The values leave out spin–orbit coupling.", "The remaining notes are on the crystal's structure and ground state.", "r²SCAN+U can choose the wrong magnetic order, or give one to a crystal that really has none.", "A U can give moments to a compound with one d electron that really has none, as it does the metal SrVO₃, and VO₂, whose ions really pair."], "caution": "Some of these results are doubtful; see the notes after them.", "structure": {"cell": {"a": 5.511, "b": 17.935, "c": 4.875}, "sites": [["V", "4c", 0.1723, 0.25, 0.1208], ["Sb", "8d", 0.1777, 0.5891, 0.9678], ["O", "4c", 0.1586, 0.25, 0.7936], ["O", "8d", 0.0763, 0.6787, 0.7426], ["O", "8d", 0.1342, 0.0439, 0.1604]], "relaxed_in": "r²SCAN+U (U = 1 eV on V)", "starting_structure": "a measured one from the Crystallography Open Database", "slab": {"atoms": 192, "thickness_A": 28.2, "surface_cell": {"a": 5.51, "b": 18.59, "gamma": 90.0}}}, "values": {"surface_energy_J_per_m2": 0.13, "ionisation_energy_eV": 5.49, "electron_affinity_eV": 3.11, "ionisation_energy_hse06_eV": 6.44, "electron_affinity_hse06_eV": 2.82, "gap_at_face_eV": 2.38, "tensile_surface_stress_averaged_over_directions_N_per_m": 0.1, "outer_atoms_move_out_from_slab_middle_A": {"O": -0.06}, "moment_within_spheres_of_topmost_atoms_μB": {"V": 0.69}, "their_moment_within_spheres_in_the_crystal_μB": {"V": 0.69}}, "ground_state": {"method": "r²SCAN+U", "program": "dft", "energy_above_hull_meV_per_atom": 15, "magnetic_order": "antiferromagnetic"}, "notes_on_the_results": {"notes": ["The face is weakly bound and r²SCAN+U lacks long-range dispersion forces, so its surface energy may be too low.", "In HSE06 the crystal and the slab may have their open shells in different states, so its band edges are less sure."]}, "run_times": {"this_property": ["The learned potential PET-OMat, first guess at the structure, which DFT may not use (64 atoms): 14 s on 4 vCPUs (AMD EPYC).", "The learned potential PET-OMat, screening and relaxations of candidate slabs, 5 runs: from 8 s (at most 96 atoms) to 16 min (at most 200 atoms, 10 faces) on 16 vCPUs (Intel Xeon), summing to 27 min.", "r²SCAN+U relaxation in a fixed cell, 8 runs (spin-polarised): from 1.8 min (64 atoms, 6 k-points, cell with vacuum, 7 steps) to 12 min (192 atoms, 3 k-points, cell with vacuum, 8 steps) on 16 vCPUs (AMD EPYC), summing to 39 min.", "r²SCAN+U relaxation in a fixed cell (320 atoms, 3 k-points, spin-polarised, cell with vacuum, 6 steps): 17 min on 32 vCPUs (AMD EPYC).", "r²SCAN+U single point, 10 runs (spin-polarised): from 26 s (64 atoms, 20 k-points) to 8.2 min (192 atoms, 8 k-points, cell with vacuum) on 16 vCPUs (AMD EPYC), summing to 28 min.", "r²SCAN+U single point (320 atoms, 4 k-points, spin-polarised, cell with vacuum): 9.8 min on 32 vCPUs (AMD EPYC).", "r²SCAN+U single point with band energies, 3 runs (spin-polarised): from 24 s (64 atoms, 12 k-points, bands at 1 k-point) to 23 min (192 atoms, 8 k-points, bands at 14 k-points, cell with vacuum) on 16 vCPUs (AMD EPYC), summing to 32 min.", "r²SCAN+U single point with band energies (320 atoms, 4 k-points, bands at 14 k-points, spin-polarised, cell with vacuum): 37 min on 32 vCPUs (AMD EPYC).", "HSE06 single point with band energies (64 atoms, 9 k-points, bands at 3 k-points, spin-polarised): 2.3 min on 32 vCPUs (AMD EPYC).", "HSE06 single point (128 atoms, 3 k-points, spin-polarised, cell with vacuum): 6.1 h on 32 vCPUs (Intel Xeon).", "HSE06 single point, unfinished (64 atoms, 6 k-points, spin-polarised, cell with vacuum): 20 h on 16 vCPUs (AMD EPYC).", "Together these used 584 vCPU-hours.", "These runs were for 3 cuts of its faces together."]}}